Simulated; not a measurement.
{"formula": "NbB", "space_group": "Cmcm", "property": "sound speeds, the Debye temperature, and rough estimates of the thermal conductivity", "method": {"name": "Christoffel's equation for sound, starting from the crystal as relaxed in MS2", "program": "VASP 6.6.1", "run_in": "MS2", "by_quantity": ["Debye temperature, longitudinal speed of sound, transverse speed of sound: MS2, from the elastic constants"], "in_general": "The elastic constants, from strained cells in the ground state's own method, give the speeds and the Debye temperature. Cahill's model gives the conductivity of a glass, and Slack's formula a rough one for the crystal, with no scattering calculated and the anharmonicity guessed from Poisson's ratio. In our test on 51 measured crystals, with r²SCAN's elastic constants, Slack's was typically off by a factor of 2.6, either way. The ground state's own program gives the stresses. Our own scripts fit the elastic constants to them, and apply the published formulas."}, "structure": {"cell": {"a": 3.301, "b": 8.708, "c": 3.15}, "sites": [["Nb", "4c", 0, 0.1456, 0.25], ["B", "4c", 0, 0.4421, 0.25]], "relaxed_in": "MS2", "starting_structure": "a measured one from the Crystallography Open Database"}, "values": {"longitudinal_sound_speed_of_a_polycrystal_in_km/s": 8.57, "shear_sound_speed_of_a_polycrystal_in_km/s": 5.27, "Debye_mean_of_the_sound_speeds_in_km/s": 5.81, "highest_sound_speed_in_any_direction_in_km/s": 9.0, "lowest_sound_speed_in_any_direction_in_km/s": 4.79, "acoustic_impedance_of_a_polycrystal_in_MRayl": 65.2, "Debye_temperature_from_the_elastic_constants_in_K": 770, "least_lattice_thermal_conductivity_at_300_K_by_Cahill's_model_in_W/(m_K)": 1.51, "lattice_thermal_conductivity_at_300_K_by_Slack's_formula_in_W/(m_K)": null}, "notes_on_the_results": {"notes": ["Sound, from the elastic constants by VASP's MS2: in a polycrystal 8.57 km/s lengthwise and 5.27 in shear, from a bulk modulus of 277 GPa, a shear modulus of 212 GPa and a density of 7.61 g/cm³. Its acoustic impedance is 65.2 MRayl.", "The three waves' speeds in km/s are 8.07, 5.87 and 5.41 along a; 8.52, 5.41 and 5.09 along b; 8.56, 5.87 and 5.09 along c. Over all directions they range from 4.79 to 9.00.", "Debye temperature: 770 K, from a mean speed of 5.81 km/s, which is over the single crystal's directions and weights the slowest waves most.", "Cahill's model gives 1.51 W/(m K) at 300 K for the conductivity that its lattice would have as a glass, which is roughly the least that it could have.", "In MS2 it is a metal, whose electrons carry and scatter heat, so Slack's estimate is left out."]}, "run_times": {"this_calculation": ["The learned potential PET-OMat, finite-difference Hessian to precondition DFT's relaxation, 6 runs (4 atoms): 10 to 11 s each on 4 vCPUs (AMD EPYC), summing to 63 s.", "VASP, MS2 relaxation in a fixed cell for the elastic constants, 6 runs (4 atoms, 11,132 k-points, 3 steps): 9.2 to 15 min each on 32 vCPUs (AMD EPYC), summing to 72 min.", "Together these used 39 vCPU-hours."]}}